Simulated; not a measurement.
{"formula": "Y2Mo3O12", "space_group": "P-42_1m", "property": "point defect", "of": {"defect": "Zr on Y's site"}, "method": {"name": "HSE06 supercell at one k-point, with the atoms held where r²SCAN left them after a search in PBEsol, and corrected for its size", "program": "VASP 6.6.1, with our DFT code for the band gap and the permittivities, and pydefect 0.10.1 for the correction"}, "notes": ["Charges from +1 to −1 were calculated, in a supercell of 68 atoms whose images lie 10.4 Å apart. There, at one mean-value k-point, away from Γ, VASP relaxed eleven defect structures with PBEsol, and then, with r²SCAN, the best at each charge that the defect held. A relaxation stops, often at its first step in the second functional, once it is predicted to gain under 4 meV more in the first or 8 meV in the second, and that gain is counted. One that runs out of steps may have up to 50 meV left. The size correction (after Kumagai and Oba) uses a static permittivity of 8.0 to 8.3 by axis.", "Only the nearest neighbours are listed, so longer bonds may be left out.", "In such a compound of Mo, HSE06's gap may be too wide as well as too narrow, and the levels' depths err with it.", "The remaining notes are on the crystal's structure and ground state.", "A real form can lie above another if it is made at high pressure or temperature. DFT can also misrank two forms, as r²SCAN puts rutile above anatase, and hcp Co above bcc.", "In a wide-gap oxide of Ti, V, Nb, Ta, Mo or W, the gap in r²SCAN is typically 0 to 15% below the measured edge of absorption, by our tests."], "caution": "Some of these results are doubtful; see the notes after them.", "structure": {"cell": {"a": 7.366, "c": 10.569}, "sites": [["Y", "4e", 0.1865, 0.6865, 0.2615], ["Mo", "2a", 0, 0, 0], ["Mo", "4e", 0.2069, 0.7069, 0.6444], ["O", "4e", 0.1946, 0.6946, 0.4789], ["O", "4e", 0.3734, 0.8734, 0.6904], ["O", "8f", 0.0045, 0.225, 0.704], ["O", "8f", 0.0407, 0.8095, 0.0967]], "relaxed_in": "r²SCAN", "starting_structure": "a calculated one from the Materials Project"}, "values": {"host_band_gap_eV": 5.02, "stable_charges": [1, 0], "further_charges_may_be_stable": true, "transition_levels": [{"charges": "+1/0", "above_valence_band_eV": null, "below_conduction_band_eV": null}]}, "ground_state": {"method": "r²SCAN", "program": "our DFT code", "energy_above_hull_meV_per_atom": 8, "magnetic_order": "none"}, "notes_on_the_results": {"notes": ["VASP then ran HSE06 on two of the defect's structures and on the perfect cell, with the atoms held. Those are the states that were stable in r²SCAN or might become so, with any other spin that lay lowest in PBEsol but that neither of the two could hold, and the hybrid hasn't tested any other charge. The valence-band top is the perfect cell's highest level, moved by r²SCAN's step from its k-point to the true top, and the gap of 5.0 eV is HSE06's by our DFT code.", "As the Fermi level rises through the gap, the defect's charge goes from +1 to 0. (+1/0) isn't settled: at a charge of 0, the study in r²SCAN, with self-interaction taken out, traps its electron, and the hybrid binds it less than that study does, and by under 0.6 eV if at all, on a structure from that study. It isn't known whether the defect can turn negative.", "Counting from the valence-band top, the study from r²SCAN's energies, in the same gap, has (+1/0) at 3.78 eV. That study's energy at a charge of 0 isn't plain r²SCAN's, whose self-interaction tends to spread a carrier. The trapped electron's energy is taken from its orbital, as calculated in the same structure without that carrier.", "At a charge of +1, it has 7 O at 2.08 to 2.27 Å, where Y had 7 O at 2.24 to 2.40 Å.", "With self-interaction taken out, the study in r²SCAN traps an electron 1.24 eV from the conduction-band bottom, at a charge of 0. Methods can differ by half an eV or more on such a carrier, even on one structure.", "Where Zr has a partly filled d or f shell, its levels are less sure, since its structures and spins come from semilocal functionals, and a hybrid too can misplace such a shell. At a charge of −1 the extra electrons spread widely from each of the search's usual starting structures that settled in PBEsol, whose conduction band lies too low. So four distorted starting structures were relaxed again at a k-point where that band lies 0.21 eV higher. None gave a settled structure with those electrons localised in the gap. A DX centre isn't ruled out.", "These further numbers aren't settled. A state at a charge of 0 isn't counted, since a carrier is bound less than in r²SCAN with its self-interaction taken out. If it is counted, then by HSE06's own states, at +1 and 0, (+1/0) lies 0.52 eV below the conduction-band bottom.", "No starting structure put a second electron into the first one's distortion, so a state with two may lie lower than any here, which would deepen its level or add one.", "The remaining notes are on the crystal's structure and ground state.", "The crystal lies 8 meV per atom above another structure of this formula, one built by analogy with a form of Sm₂Mo₃O₁₂, in space group C2/c."], "on_the_method": {"known_error": "Twenty donors' levels were 0.13 eV from measured ones on average, but the eight deeper than 0.1 eV were 0.3 off and the worst 1.2."}}, "run_times": {"this_property": ["Our DFT code, r²SCAN single point (34 atoms, 3×3×3 k-mesh): 24 s on 4 vCPUs (Intel Xeon).", "Our DFT code, HSE06 single point with band energies (34 atoms, 8 k-points, bands at 1 k-point): 2.3 min on 16 vCPUs (Intel Xeon).", "Our DFT code, r²SCAN single point with band energies (34 atoms, 32 k-points, bands at 4 k-points): 42 s on 4 vCPUs (Intel Xeon).", "Our DFT code, r²SCAN DFPT Γ-point phonons, permittivity and Born charges with their ground state (34 atoms, 3×3×3 k-mesh, further k-points of its own for the field's response): 1.7 min on 16 vCPUs (AMD EPYC).", "pydefect, finite-size charge corrections, 20 runs: 2 to 3 s each on 4 vCPUs, summing to 41 s.", "Its runs, timed or not, include those on the perfect crystal, and the semilocal search for the defect's structures."]}}